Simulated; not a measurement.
{"material": "amorphous Al₆₅Na₃₅ oxide", "nominal_atomic_percent": {"Al": 30.23, "Na": 16.28, "O": 53.49}, "how_its_cells_were_made": "The learned potential PET-MAD-S 1.6 cooled 6 melts of about 100 atoms (starting temperature 3400 to 3700 K) at 75 to 81 K/ps, with its pressure corrected to DFT's, to 45% of their starting temperature, and then to 300 K in a few ps. VASP, in r²SCAN+rVV10 without spin, then relaxed each glass's atoms and volume at 0 K. Springs kept the hot anions from pairing. So fast a quench leaves more disorder than a real glass has, and the composition may really crystallise or unmix.", "cell": "Number 4 of 6. One cell's values scatter about the glass's.", "atoms_in_the_cell": {"Al": 30, "Na": 16, "O": 53}, "structure": {"method": "A learned potential's quench, last relaxed in r²SCAN+rVV10 by our DFT code.", "cubic_cell_side_angstrom": 10.803, "positions_angstrom": {"Al": [[10.74, 9.77, 6.48], [8.75, 4.99, 8.38], [8.87, 10.51, 8.26], [4.86, 9.78, 0.95], [10.13, 5.14, 0.67], [10.75, 0.59, 3.47], [0.73, 3.31, 4.56], [6.53, 2.74, 4.78], [5.3, 7.58, 6.75], [2.08, 5.09, 3.38], [5.97, 0.74, 3.02], [0.95, 0.01, 9.37], [1.62, 2.81, 10.68], [6.33, 9.33, 8.9], [5.42, 10.51, 5.81], [1.56, 7.18, 1.0], [1.17, 10.1, 1.47], [5.79, 3.85, 9.36], [7.54, 5.08, 0.6], [6.38, 7.32, 2.0], [2.87, 1.88, 2.52], [2.88, 9.24, 10.19], [8.25, 7.72, 6.96], [3.29, 4.52, 8.4], [6.04, 4.43, 6.63], [6.98, 8.7, 4.35], [4.94, 5.52, 4.44], [2.91, 9.38, 7.2], [0.94, 3.82, 7.66], [6.54, 1.36, 7.71]], "Na": [[1.65, 6.54, 5.9], [9.97, 8.35, 3.06], [8.81, 7.53, 10.14], [9.57, 2.51, 9.76], [0.91, 7.02, 8.88], [5.21, 1.91, 0.42], [4.81, 6.98, 10.05], [8.91, 2.82, 2.39], [3.63, 1.48, 8.18], [9.37, 2.41, 6.29], [3.56, 2.52, 5.47], [8.28, 5.56, 4.12], [3.4, 7.66, 3.04], [2.4, 10.11, 4.34], [4.2, 4.7, 1.13], [8.18, 10.07, 1.16]], "O": [[5.94, 1.54, 6.02], [3.65, 10.59, 6.14], [8.02, 7.61, 5.26], [10.04, 3.87, 7.98], [6.53, 10.45, 4.31], [6.99, 4.58, 8.21], [10.8, 10.38, 4.89], [3.15, 10.25, 0.83], [7.02, 2.11, 3.27], [5.46, 8.65, 5.38], [4.52, 3.82, 7.36], [8.26, 1.29, 7.96], [7.6, 8.35, 2.74], [0.7, 1.38, 10.32], [0.94, 9.54, 10.55], [10.22, 10.49, 2.06], [3.03, 2.58, 0.92], [3.25, 5.92, 4.39], [10.32, 2.21, 3.97], [2.64, 7.54, 10.44], [1.17, 2.9, 6.2], [6.08, 0.12, 1.39], [6.86, 6.68, 0.45], [6.04, 10.44, 7.57], [1.61, 0.64, 2.72], [2.13, 3.18, 8.96], [5.69, 2.1, 9.02], [5.2, 3.85, 4.77], [0.34, 3.79, 0.51], [8.79, 4.98, 1.86], [4.37, 4.87, 9.71], [10.77, 6.73, 0.42], [10.65, 10.78, 8.02], [5.89, 6.06, 3.11], [9.18, 6.6, 7.87], [5.59, 6.03, 6.04], [4.29, 1.2, 3.28], [0.55, 5.04, 4.26], [1.34, 8.76, 6.67], [8.85, 5.01, 10.15], [1.89, 5.32, 7.7], [2.26, 3.26, 3.54], [6.44, 3.81, 0.22], [3.88, 8.0, 7.6], [7.96, 9.71, 9.54], [9.08, 9.29, 6.99], [7.53, 3.78, 5.77], [6.67, 7.87, 7.89], [2.56, 10.28, 8.72], [4.98, 8.32, 1.83], [4.97, 9.3, 10.01], [2.3, 5.83, 1.85], [1.44, 8.5, 2.23]]}}, "density": {"method": "The volume that VASP's r²SCAN+rVV10 gave after the learned potential's quench.", "known_error": "It was 4% from the measured density (root mean square) in 45 oxide glasses and dense films.", "g_per_cm3": 2.67}, "thermal_conductivity": {"method": "Calculated by the harmonic theory of Allen and Feldman, in r²SCAN+rVV10 without spin, by our plane-wave PAW DFT code. That relaxed the cell's atoms again at its volume, to 0.003 eV/Å, and found its force constants by perturbation theory, at 500 eV and Γ. They were interpolated to 4×4×4 wavevectors, with the long-ranged forces of the Born charges. A mode's diffusivity sums its couplings to the others by the heat flux, and we gave that sum's delta function a Gaussian's standard deviation of 1.3 meV, which is four spacings of the lower half of the modes. The modes have Bose–Einstein statistics, and the structure is frozen at every temperature. Anharmonicity, the long free paths of sound waves, any electrons' heat and a film's interfaces are left out.", "known_error": "It usually reads low, and it failed its check on films. For about 55 bulk oxide glasses at room temperature, it gave a median 0.8 of the measured value, and 0.65 to 1.1 for eight in ten. About a quarter of those were measured as diffusivities, which we multiplied by our own heat capacities. For 19 oxide and nitride films the median was 0.8 too, but that range was 0.5 to 1.6, and it predicted the changes between one laboratory's films no better than assuming none. In–Zn and In–Ga–Zn oxides read 0.45 to 0.75, and no oxide of Hf or Zr could be checked. Other temperatures are nearly unchecked, and the cold values can be much lower still, as Si₃N₄'s was at 100 K.", "at_300_k_w_per_m_k": 1.05, "along_x_y_and_z_at_300_k_w_per_m_k": [1.04, 1.02, 1.09], "by_temperature_w_per_m_k": {"100 K": 0.503, "150 K": 0.718, "200 K": 0.867, "250 K": 0.974, "300 K": 1.05, "400 K": 1.15, "500 K": 1.21, "600 K": 1.24}}, "dielectric_response": {"method": "Perturbation theory in r²SCAN+rVV10 by our DFT code, on a shifted 2×2×2 mesh, with the ions' part from the harmonic modes at Γ. One soft mode can dominate that part in a cell.", "known_error": "These weren't themselves checked against measurements. In 356 oxide cells both constants were a median 2% above those of a method in VASP, whose static constant erred by about 25% against measured oxides. That one was 1.6 to 1.8 times too high for five of nine films with much La or Zr, and only 0.4 to 0.6 of the four highest measured constants, those of Nb₂O₅, SrTa₂O₆, LaLuO₃ and a bismuth borate.", "electronic_dielectric_constant": 2.5, "static_dielectric_constant": 8.06, "mean_born_charges_e": {"Al": 2.47, "Na": 1.07, "O": -1.72}}, "run_times": ["r²SCAN+rVV10 relaxation, perturbation theory with a field and Allen–Feldman sums in our DFT code (99 atoms): 376 s on 16 vCPUs (AMD EPYC)."]}